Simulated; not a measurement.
{"formula": "Sb2Se2S", "space_group": "R-3m", "property": "Seebeck coefficient against doping and temperature", "of": {"carriers": "holes"}, "method": {"name": "Boltzmann equation at a constant relaxation time, on HSE06's bands with spin–orbit coupling, as our own script fitted them to its levels and r²SCAN's", "program": "The DFT code and BoltzTraP2 26.3.1", "known_error": "In our tests on five undoped semimetals at 300 K, it had the wrong sign in two, and missed the measured coefficients by 8 to 79 μV/K, while it gave another, Fe₂VAl, a false gap of about 1 eV. In later tests with the DFT code on ScAs and WSi₂, whose bands overlap by over 1 eV, it had the right signs, and missed their small coefficients by up to 7 μV/K. In our tests on 16 doped crystals with gaps under 1 eV in r²SCAN, it missed 66 measured coefficients by 20 μV/K in the median, and nine in ten by under 70. Our checks add no k-points between the lines that a note describes, so a value can occasionally be off by several times what they show, above all where many bands cross near an edge, as in a supercell."}, "notes": ["The undoped values hang on the gap, and the coefficient above all on the assumption that electrons and holes have the same relaxation time. At 300 K they hold only for a perfect crystal, since a real one's defects can outnumber so few carriers.", "Each mass is that of one parabolic band with as many holes and the same conductivity or Seebeck coefficient. Those are of the holes alone, and count the undoped crystal's own among them.", "The values without an axis are for grains of all orientations side by side.", "While one sign of carrier conducts, the coefficient depends on how the relaxation time changes with energy, and not on its length. The second set of values has scattering in proportion to the density of states, which in doped crystals missed measurements by more, nearly always falling short, and sometimes had the wrong sign.", "Doping only moves the Fermi level in the static crystal's bands, which is crude at 10²¹ per cm³. Phonon drag and polarons are left out, and whether the crystal can be so doped or so heated isn't calculated.", "The remaining notes are on the crystal's structure and ground state.", "With spin–orbit coupling a gap in r²SCAN+rVV10 is usually too narrow, so it needn't be nearer the real one than the gap without."], "caution": "The crystal's structure or ground state is in some doubt; see the notes after the results.", "structure": {"cell": {"a": 3.984, "c": 28.56}, "sites": [["Sb", "6c", 0, 0, 0.395], ["Se", "6c", 0, 0, 0.2169], ["S", "3a", 0, 0, 0]], "relaxed_in": "r²SCAN+rVV10", "starting_structure": "a calculated one from the Alexandria database"}, "values": {"net_doping_per_cm3": [1e+18, 1e+19, 1e+20, 1e+21], "seebeck_coefficient_microvolt_per_K": {"300 K": [252, 111, 79, 44], "600 K": [150, 226, 161, 83], "900 K": [37, 251, 228, 115]}, "seebeck_coefficient_with_scattering_by_density_of_states_microvolt_per_K": {"300 K": [176, 46, -16, 18], "600 K": [29, 102, 7, 16], "900 K": [-62, 52, 40, 9]}, "seebeck_coefficient_by_axis_microvolt_per_K": {"a": {"300 K": [259, 119, 79, 44], "600 K": [126, 235, 161, 82], "900 K": [3, 240, 228, 115]}, "c": {"300 K": [241, 97, 79, 43], "600 K": [209, 206, 161, 84], "900 K": [157, 280, 227, 117]}}, "conductivity_over_relaxation_time_1e18_per_ohm_m_s": {"300 K": [0.16, 1.3, 9.2, 71], "600 K": [0.24, 1.1, 8.8, 66], "900 K": [0.8, 1.2, 8.0, 60]}, "conductivity_over_relaxation_time_by_axis_1e18_per_ohm_m_s": {"a": {"300 K": [0.15, 1.3, 10, 77], "600 K": [0.25, 1.2, 9.7, 72], "900 K": [0.94, 1.3, 8.7, 65]}, "c": {"300 K": [0.18, 1.3, 6.8, 60], "600 K": [0.21, 1.0, 6.9, 55], "900 K": [0.54, 0.97, 6.5, 50]}}, "undoped_seebeck_coefficient_microvolt_per_K": {"300 K": -57, "600 K": -29, "900 K": -2}, "undoped_seebeck_coefficient_with_scattering_by_density_of_states_microvolt_per_K": {"300 K": -127, "600 K": -84, "900 K": -75}, "undoped_seebeck_coefficient_by_axis_microvolt_per_K": {"a": {"300 K": -107, "600 K": -64, "900 K": -37}, "c": {"300 K": 59, "600 K": 75, "900 K": 124}}, "undoped_conductivity_over_relaxation_time_1e18_per_ohm_m_s": {"300 K": 0.013, "600 K": 0.22, "900 K": 0.81}, "undoped_conductivity_over_relaxation_time_by_axis_1e18_per_ohm_m_s": {"a": {"300 K": 0.014, "600 K": 0.24, "900 K": 0.95}, "c": {"300 K": 0.012, "600 K": 0.16, "900 K": 0.52}}, "undoped_carriers_of_each_sign_per_cm3": {"300 K": 3.4e+16, "600 K": 7.5e+17, "900 K": 3.6e+18}, "fermi_level_below_the_valence_band_top_eV": {"300 K": [0.0, 0.09, 0.28, 0.49], "600 K": [-0.07, 0.05, 0.24, 0.48], "900 K": [-0.11, -0.03, 0.18, 0.45]}, "conductivity_mass_in_electron_masses": {"300 K": [0.18, 0.22, 0.31, 0.4], "600 K": [0.23, 0.25, 0.32, 0.42], "900 K": [0.3, 0.31, 0.35, 0.47]}, "seebeck_mass_in_electron_masses": {"300 K": [0.15, 0.19, 0.59, 1.5], "600 K": [0.24, 0.29, 0.73, 1.4], "900 K": [0.51, 0.54, 0.88, 1.4]}, "highest_power_factor_over_relaxation_time_1e10_W_per_m_K2_s": {"300 K": 18, "600 K": 50, "900 K": 82}, "doping_at_that_power_factor_per_cm3": {"300 K": 4e+20, "600 K": 6e+20, "900 K": 7e+20}, "seebeck_coefficient_at_that_power_factor_microvolt_per_K": {"300 K": 72, "600 K": 109, "900 K": 132}, "with_a_coefficient_of_at_least_100_microvolt_per_K": {"highest_power_factor_over_relaxation_time_1e10_W_per_m_K2_s": {"300 K": 1.6}, "doping_at_that_power_factor_per_cm3": {"300 K": 1e+19}, "seebeck_coefficient_at_that_power_factor_microvolt_per_K": {"300 K": 101}}, "gap_of_these_bands_eV": 0.18}, "ground_state": {"method": "r²SCAN+rVV10", "program": "dft", "energy_above_hull_meV_per_atom": 24, "magnetic_order": "none"}, "notes_on_the_results": {"notes": ["The bands are r²SCAN's, corrected by a fit to HSE06's own levels at 48 k-points. Near the edges the fit misses a point that is left out of it by about 4 meV, on average.", "The bands have a gap of 0.18 eV, against a gap of 0.03 eV in r²SCAN with spin–orbit coupling.", "Within 0.3 eV of their top, the valence bands have maxima at Γ (one valley).", "The sums count the calculated bands' states within 1.2 eV of the band edges, with BoltzTraP2's limit on the Fermi function's argument (fd._FD_XMAX) set to 60. For the second set, our script finds the mean squared velocity at each energy in bins of 0.005 meV, on up to eight randomly shifted k-meshes.", "BoltzTraP2 interpolated the bands from 525 k-points that symmetry leaves distinct, and misses further points near the edges by about 1 meV. The crystal's lattice planes lie up to 9.5 Å apart, so each k-point near a band edge was put on a line of 16 across the zone, at right angles to those planes. As a check, the sums were repeated with lines of half as many, and with a Fourier series that is smoother from one line to the next, and on a coarser mesh of the interpolated bands, each time with other random shifts. That changes the given tables of Seebeck coefficients and conductivities by 3% or less, with a coefficient's size taken as at least 86 μV/K and at most 500.", "The undoped crystal's own electrons and holes change the coefficient by 10 μV/K or more up to 10¹⁸ per cm³ at 600 K and up to 10¹⁹ at 900 K, and the second set's often at heavier doping and lower temperature too. Those values hang on the gap, and on giving electrons and holes the same relaxation time.", "The highest power factor is sought among the dopings of 10¹⁷ to 10²¹ per cm³ that give the coefficient the carriers' own sign, and leave the Fermi level within 0.5 eV of the gap. At 300 K its coefficient is under 100 μV/K in size, so the carriers' own conduction of heat would leave a poor thermoelectric.", "The remaining notes are on the crystal's structure and ground state.", "Learned potentials relaxed some other structures of this formula and put them higher, and DFT didn't calculate them, so one may still be lower.", "In r²SCAN+rVV10, a gap as narrow as this crystal's is often half the real one, or less."]}, "run_times": {"this_property": ["r²SCAN single point, 2 runs (5 atoms): 4 s (100 k-points) and 23 s (392 k-points) on 4 vCPUs.", "r²SCAN single point with band energies, 3 runs (5 atoms, 242 k-points): from 4 s (bands at 3 k-points) to 11 s (bands at 104 k-points) on 4 vCPUs (Intel Xeon), summing to 24 s.", "r²SCAN+SOC single point with band energies, 5 runs (5 atoms, 169 k-points): from 6 s (bands at 48 k-points) to 20 s (bands at 146 k-points) on 16 vCPUs, summing to 70 s.", "r²SCAN+SOC single point with band energies, 4 runs (5 atoms, 169 k-points): from 6 s (bands at 9 k-points) to 18 s (bands at 3 k-points) on 4 vCPUs, summing to 44 s.", "Gaussian-process model of a hybrid's correction to the bands, 3 runs: 1 to 2 s each on 4 vCPUs (AMD EPYC), summing to 5 s.", "HSE06+SOC single point with band energies, 2 runs (5 atoms, 49 k-points, light settings): 38 s (bands at 22 k-points) and 44 s (bands at 18 k-points) on 16 vCPUs (AMD EPYC).", "BoltzTraP2, band interpolation and Boltzmann transport, 4 runs (5 atoms, 4 bands): from 20 s to 48 s (both of those: 525 irreducible k-points) on 4 vCPUs (AMD EPYC), summing to 2.1 min.", "BoltzTraP2, band interpolation and search for valleys (5 atoms, 4 bands, 94 irreducible k-points): 14 s on 4 vCPUs (AMD EPYC).", "Together these used 57 vCPU-minutes."]}}